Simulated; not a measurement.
{"material": "amorphous SiO₂/largely crystalline HfO₂ with an oxide layer of 50% Dy and 50% Pr", "family": "dipole layers between amorphous silica and largely crystalline hafnia", "design": {"dopant": "Pr", "codopant": "Dy", "share": 50}, "added_cations_1e14_per_cm2": {"Dy": 3.63, "Pr": 3.63}, "method": "Learned potentials made this structure. NEP89 quenched the two films, and PET-MAD relaxed them, and then, with every mass set to 25 u, melted the middle of the stack at 5000 K, held it at 3200 K for 4.5 ps, cooled it to 1400 K in 9 ps and then to 100 K, and relaxed it. r²SCAN in our DFT code at 500 eV (PAW, Γ point, dipole correction) then relaxed it for up to 12 steps, towards 0.12 eV/Å. Atoms tagged 0 stayed where the potentials put them, and those tagged 2 moved as one body. The undoped stacks' and crystalline oxides' values were calculated beforehand in our DFT code, with the same PAW files. A threshold shift is the vacuum step of a blank, which is the same stack with a layer of HfO₂, less this stack's. The learned potential is poor for open 4f shells, so it melted Y in place of Dy, and only the DFT relaxation tells the two apart. There Dy is trivalent, with its 4f electrons held in the core, so their levels are left out of the gap. The learned potential is poor for open 4f shells, so it melted La in place of Pr, and only the DFT relaxation tells the two apart. There Pr is trivalent, with its 4f electrons held in the core, so their levels are left out of the gap.", "check_against_measurements": "This method missed its check: for six elements, differences between mean shifts were 0.32 V off, where 0.25 was allowed and predicting no change gives 0.44. That supports a large change's direction, and not its size. The other quantities are unchecked. Measured with Dy alone, in other stacks: about −0.25 V from a 1 nm cap, of which an unknown share reached the interface (Van Elshocht et al., Journal of Vacuum Science and Technology B 27, 209, 2009). No measured shift was compared for Pr.", "limits": "There is no silicon channel, gate metal or fixed charge, and the layer was put at the interface by hand. The potentials have no explicit long-range electrostatics. PET-MAD's energies favour large dipoles more than r²SCAN's do, so it probably exaggerates differences between layers. The slab's free faces can set its gap. The melt's height is fixed by an assumed volume for each oxide, which the added thickness mostly repeats.", "note": "This is one small glass. Its step scatters from glass to glass by 0.6 to 1.2 V, depending on the layer, so only the mean of many is a prediction. A state's shares are as our DFT code divides it among the atoms, and another division would give other shares.", "caution": "Some of these results are doubtful; see the notes after them.", "zero_of_the_shifts": "The blank only adds HfO₂ to HfO₂, which should shift nothing, yet its vacuum step lies 0.26 ± 0.05 V from that of the stack with no layer, for an unknown cause. So the zero of these shifts is unsure by about that much, and those from the blank were mostly more negative than the measured ones.", "threshold_shift_of_all_cells_V": {"mean": -0.549, "standard_error": 0.068, "cells": 128, "mean_from_the_stack_with_no_layer": -0.284}, "r2SCAN": {"vacuum_step_hafnia_less_silica_eV": -1.245, "slab_gap_eV": 4.119, "highest_filled_state_shares": {"O": 0.94, "Si": 0.01, "Hf": 0.02, "Pr": 0.02, "Dy": 0.02}, "lowest_empty_state_shares": {"O": 0.39, "Si": 0.0, "Hf": 0.6, "Pr": 0.0, "Dy": 0.0}, "threshold_shift_V": -0.373, "largest_force_left_eV_per_angstrom": 0.368, "dopants": {"Dy": {"effective_coordination_number": 5.22, "oxygen_bond_angstrom": 2.258, "share_of_its_oxygens_on_Si": 0.37, "share_of_its_oxygens_on_Hf": 0.53}, "Pr": {"effective_coordination_number": 5.42, "oxygen_bond_angstrom": 2.434, "share_of_its_oxygens_on_Si": 0.33, "share_of_its_oxygens_on_Hf": 0.56}}, "Si_O_Si_bridges": 44, "oxygens_on_one_Si": 8, "O_O_bonds": 0}, "structure_from_the_learned_potentials": {"cell_angstrom": [10.5, 10.5, 29.0], "elements": "O O O O Si O Si O O O O O Si O O Si Si Si O Si Si O O O Si O Si O O Si O O O Si O O O O O Si Si O O Si O O O O O Si Si O O O O O O Si Si O Si O O O Si Si O O Si O O Si O O Hf Hf O O O O O O O O O Hf Hf O Hf O Hf Hf Hf Hf O O Hf O Hf O O O O O O O O Hf Hf O Hf Hf Hf O O O Hf O O O O O O Hf O Hf O O O O O O Hf Hf O O O Hf O O O O Hf Hf Pr O O O O O O Pr Dy O O O O Dy Pr O O Pr Dy Dy", "tags": "10110000110111101011100100001110110111110001000101110100000011100101001011211212112221121211122221221211121222221122222121121111121221211112221211111111111111111111", "positions_angstrom": [[4.086, 7.999, 10.229], [8.443, 6.073, 7.726], [5.417, 3.773, 18.006], [5.13, 9.932, 11.961], [9.724, 2.888, 8.207], [2.887, 0.908, 7.912], [4.263, 3.494, 6.88], [10.034, 6.24, 5.716], [0.714, 9.191, 10.097], [9.57, 0.385, 11.505], [4.219, 4.968, 6.213], [9.323, 6.412, 10.335], [3.558, 1.791, 9.151], [4.929, 5.413, 9.989], [0.551, 5.992, 12.248], [7.697, 0.242, 5.737], [2.111, 2.617, 11.904], [8.454, 5.959, 6.093], [6.806, 1.219, 11.391], [2.131, 5.745, 11.978], [6.93, 2.487, 12.374], [3.634, 6.554, 8.074], [2.22, 6.694, 5.91], [9.609, 8.308, 12.038], [1.938, 1.7, 6.825], [7.77, 4.581, 5.502], [6.352, 8.117, 5.997], [4.83, 7.526, 5.852], [7.469, 4.765, 9.795], [5.818, 0.155, 10.698], [8.546, 2.801, 12.155], [3.028, 2.708, 6.124], [8.919, 8.814, 8.88], [8.816, 5.426, 9.161], [8.655, 2.882, 7.02], [9.324, 2.052, 9.568], [6.043, 3.684, 11.715], [2.663, 1.804, 13.165], [2.654, 2.138, 10.452], [9.587, 1.981, 11.182], [7.491, 9.409, 8.38], [9.236, 10.458, 5.293], [0.541, 7.594, 7.811], [10.491, 9.568, 11.552], [6.641, 9.567, 5.265], [3.904, 3.24, 8.472], [10.012, 4.357, 8.842], [6.725, 9.745, 9.741], [6.643, 8.289, 7.579], [3.805, 6.552, 9.667], [7.058, 6.354, 13.373], [6.446, 6.233, 11.881], [7.672, 0.173, 7.371], [1.206, 9.759, 12.571], [0.144, 10.117, 7.578], [0.609, 8.67, 5.41], [5.844, 3.1, 6.709], [0.024, 8.908, 8.659], [0.727, 7.261, 6.21], [7.322, 1.73, 5.185], [9.652, 6.701, 11.893], [2.479, 4.185, 12.35], [2.43, 6.003, 10.412], [1.306, 0.767, 5.653], [0.179, 10.134, 5.948], [6.228, 5.023, 10.822], [0.671, 2.4, 7.626], [6.659, 7.779, 14.043], [3.73, 6.478, 6.477], [7.495, 7.1, 5.451], [4.784, 0.925, 9.709], [7.357, 3.101, 6.091], [7.549, 8.764, 19.688], [7.56, 5.69, 19.714], [7.495, 7.178, 23.387], [1.334, 3.677, 19.602], [2.311, 9.015, 19.444], [8.643, 1.928, 23.815], [4.71, 8.501, 16.135], [8.969, 3.679, 22.002], [10.366, 0.179, 17.967], [10.373, 9.02, 20.136], [3.393, 5.424, 23.812], [0.995, 3.675, 21.809], [0.956, 8.927, 23.768], [1.241, 0.286, 19.563], [9.238, 1.968, 18.072], [8.644, 8.926, 23.815], [6.389, 3.861, 19.741], [6.244, 3.68, 21.802], [3.374, 9.146, 17.612], [3.96, 1.946, 18.162], [1.222, 7.237, 19.584], [7.495, 3.678, 23.388], [3.399, 8.931, 23.811], [6.203, 8.929, 23.756], [4.835, 8.93, 22.282], [4.502, 2.124, 16.148], [10.087, 8.928, 22.293], [3.398, 1.928, 23.811], [7.9, 0.553, 18.669], [3.714, 3.678, 21.994], [8.686, 6.128, 13.078], [1.346, 5.399, 15.213], [2.503, 0.545, 17.716], [3.719, 7.179, 22.002], [0.877, 2.509, 15.289], [4.834, 1.93, 22.281], [7.498, 0.177, 23.388], [0.954, 1.93, 23.77], [10.086, 1.929, 22.294], [2.248, 3.677, 23.392], [6.245, 10.496, 19.661], [10.477, 3.787, 17.98], [8.967, 7.181, 21.997], [6.198, 5.429, 23.759], [2.248, 7.178, 23.393], [6.245, 7.177, 21.8], [0.997, 7.181, 21.808], [5.001, 5.405, 20.148], [3.718, 0.181, 21.995], [2.348, 5.469, 19.701], [5.039, 8.879, 20.193], [2.253, 0.178, 23.393], [3.499, 9.518, 14.023], [6.242, 7.235, 19.778], [5.375, 1.952, 19.986], [10.403, 1.948, 20.009], [4.132, 5.449, 16.08], [0.95, 5.432, 23.76], [2.676, 7.104, 17.827], [8.641, 5.431, 23.811], [4.832, 5.428, 22.284], [3.846, 5.443, 18.172], [6.202, 1.931, 23.755], [4.972, 0.059, 18.129], [10.398, 5.351, 20.182], [9.13, 5.3, 18.527], [1.958, 8.964, 16.165], [8.971, 0.178, 22.002], [0.997, 0.177, 21.812], [6.246, 0.177, 21.802], [9.053, 9.097, 18.375], [10.082, 5.431, 22.287], [2.876, 3.612, 15.07], [8.196, 5.366, 16.747], [2.499, 1.954, 19.817], [7.939, 8.538, 16.881], [8.145, 3.359, 19.045], [0.496, 2.588, 11.7], [10.104, 7.18, 18.31], [9.905, 4.242, 15.193], [2.818, 7.122, 15.287], [8.402, 2.507, 16.332], [5.435, 6.809, 18.057], [6.696, 5.224, 14.489], [2.929, 6.794, 12.937], [6.436, 3.39, 15.858], [5.552, 9.996, 14.419], [6.504, 2.186, 13.895], [2.758, 3.658, 17.907], [1.584, 0.268, 14.785], [3.206, 8.877, 11.954], [6.571, 7.02, 16.202]]}, "structure_after_r2SCAN": {"cell_angstrom": [10.5, 10.5, 29.0], "elements": "O O O O Si O Si O O O O O Si O O Si Si Si O Si Si O O O Si O Si O O Si O O O Si O O O O O Si Si O O Si O O O O O Si Si O O O O O O Si Si O Si O O O Si Si O O Si O O Si O O Hf Hf O O O O O O O O O Hf Hf O Hf O Hf Hf Hf Hf O O Hf O Hf O O O O O O O O Hf Hf O Hf Hf Hf O O O Hf O O O O O O Hf O Hf O O O O O O Hf Hf O O O Hf O O O O Hf Hf Pr O O O O O O Pr Dy O O O O Dy Pr O O Pr Dy Dy", "tags": "10110000110111101011100100001110110111110001000101110100000011100101001011211212112221121211122221221211121222221122222121121111121221211112221211111111111111111111", "positions_angstrom": [[4.178, 7.962, 10.254], [8.443, 6.073, 7.726], [5.919, 3.625, 17.568], [5.15, 10.242, 11.865], [9.724, 2.888, 8.207], [2.887, 0.908, 7.912], [4.263, 3.494, 6.88], [10.034, 6.24, 5.716], [0.752, 9.224, 10.072], [9.641, 0.395, 11.528], [4.219, 4.968, 6.213], [9.461, 6.48, 10.211], [3.604, 1.774, 9.119], [4.958, 5.366, 9.889], [0.634, 5.892, 12.186], [7.697, 0.242, 5.737], [2.211, 2.581, 11.923], [8.454, 5.959, 6.093], [6.946, 1.413, 10.988], [2.236, 5.706, 11.909], [7.046, 2.52, 12.154], [3.634, 6.554, 8.074], [2.22, 6.694, 5.91], [9.754, 8.289, 12.013], [1.938, 1.7, 6.825], [7.77, 4.581, 5.502], [6.352, 8.117, 5.997], [4.83, 7.526, 5.852], [7.542, 4.771, 9.783], [5.895, 0.264, 10.541], [8.67, 2.86, 12.084], [3.028, 2.708, 6.124], [8.924, 8.816, 8.868], [8.86, 5.446, 9.135], [8.655, 2.882, 7.02], [9.379, 2.016, 9.546], [6.132, 3.799, 11.73], [2.61, 1.819, 13.269], [2.846, 1.983, 10.544], [9.696, 1.977, 11.14], [7.491, 9.409, 8.38], [9.236, 10.458, 5.293], [0.541, 7.594, 7.811], [10.586, 9.591, 11.551], [6.641, 9.567, 5.265], [3.904, 3.24, 8.472], [10.012, 4.357, 8.842], [6.754, 9.654, 9.77], [6.643, 8.289, 7.579], [3.848, 6.545, 9.649], [7.171, 6.518, 13.099], [6.471, 6.38, 11.666], [7.672, 0.173, 7.371], [1.299, 9.774, 12.564], [0.144, 10.117, 7.578], [0.609, 8.67, 5.41], [5.844, 3.1, 6.709], [0.024, 8.908, 8.659], [0.727, 7.261, 6.21], [7.322, 1.73, 5.185], [9.81, 6.704, 11.758], [2.619, 4.154, 12.269], [2.466, 5.963, 10.336], [1.306, 0.767, 5.653], [0.179, 10.134, 5.948], [6.265, 5.071, 10.734], [0.671, 2.4, 7.626], [6.99, 8.002, 13.682], [3.73, 6.478, 6.477], [7.495, 7.1, 5.451], [4.925, 0.921, 9.428], [7.357, 3.101, 6.091], [8.085, 8.593, 18.756], [8.193, 5.62, 19.205], [8.159, 7.12, 22.844], [1.88, 3.574, 19.133], [2.915, 8.965, 19.074], [9.307, 1.87, 23.271], [5.299, 8.507, 15.864], [9.633, 3.621, 21.458], [11.012, 0.184, 17.317], [10.943, 9.045, 19.588], [4.057, 5.366, 23.269], [1.659, 3.617, 21.266], [1.62, 8.869, 23.224], [1.789, 0.24, 19.058], [9.84, 2.037, 17.16], [9.308, 8.868, 23.272], [7.086, 3.776, 19.204], [6.908, 3.622, 21.259], [3.951, 9.06, 17.263], [4.555, 1.833, 17.801], [1.866, 7.152, 19.094], [8.159, 3.62, 22.845], [4.063, 8.873, 23.268], [6.866, 8.871, 23.213], [5.499, 8.872, 21.738], [4.822, 1.99, 15.721], [10.75, 8.87, 21.749], [4.062, 1.87, 23.267], [8.57, 0.515, 18.035], [4.378, 3.62, 21.45], [8.763, 6.068, 12.821], [1.529, 5.316, 14.905], [3.075, 0.458, 17.228], [4.383, 7.121, 21.458], [0.638, 2.234, 15.416], [5.498, 1.872, 21.738], [8.162, 0.119, 22.845], [1.618, 1.872, 23.226], [10.75, 1.871, 21.75], [2.912, 3.619, 22.848], [6.958, 10.432, 19.078], [11.088, 3.785, 17.494], [9.631, 7.123, 21.453], [6.862, 5.371, 23.216], [2.912, 7.12, 22.849], [6.909, 7.119, 21.257], [1.661, 7.123, 21.264], [5.64, 5.314, 19.629], [4.382, 0.123, 21.451], [2.963, 5.353, 19.263], [5.697, 8.808, 19.627], [2.917, 0.12, 22.85], [3.642, 9.522, 13.966], [6.812, 7.119, 19.212], [6.061, 1.87, 19.492], [11.028, 1.891, 19.489], [4.361, 5.135, 15.685], [1.614, 5.374, 23.217], [3.368, 7.007, 17.494], [9.304, 5.373, 23.268], [5.496, 5.37, 21.74], [4.432, 5.293, 17.763], [6.866, 1.873, 23.212], [5.593, 0.036, 17.65], [11.021, 5.32, 19.662], [9.773, 5.29, 18.002], [2.326, 8.714, 16.061], [9.635, 0.12, 21.459], [1.661, 0.119, 21.269], [6.91, 0.119, 21.259], [9.76, 9.101, 17.725], [10.746, 5.373, 21.744], [2.776, 3.388, 15.185], [8.938, 5.65, 16.204], [3.134, 1.83, 19.378], [8.938, 8.743, 16.013], [8.789, 3.335, 18.397], [0.608, 2.604, 11.613], [10.769, 7.154, 17.827], [9.922, 4.395, 14.541], [3.087, 6.902, 15.069], [8.534, 2.787, 15.786], [6.115, 6.538, 17.465], [6.859, 5.458, 14.281], [3.023, 6.828, 12.78], [6.455, 3.493, 15.356], [5.711, 10.232, 14.248], [6.612, 2.027, 13.613], [3.275, 3.512, 17.528], [1.659, 0.05, 14.884], [3.314, 8.987, 11.924], [7.326, 7.316, 15.809]]}, "notes_on_the_results": {"known_limit": "Where our DFT code holds a lanthanide's 4f shell in the core, it uses pslibrary's PAW files with an added f projector. That projector was set by agreement with VASP, so a repeat in VASP isn't wholly independent. "}, "run_times": ["melt and quench of 2 cells with the learned potential PET-MAD, 64 runs (164 atoms): 3,172 to 6,674 s each on 4 vCPUs (AMD EPYC, Intel Xeon).", "r²SCAN relaxation in our DFT code, 128 runs (164 atoms): 151 to 1,107 s each on 16 vCPUs (AMD EPYC, Intel Xeon).", "HSE06 single point in our DFT code, 4 runs (164 atoms): 592 to 872 s each on 16 vCPUs (AMD EPYC, Intel Xeon)."]}